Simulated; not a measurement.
{"formula": "Sr2ZnMoN4", "space_group": "Pmmn", "property": "shifts of the vibrations at Γ with pressure", "method": {"name": "harmonic modes at Γ, from force constants by perturbation theory in r²SCAN, in cells with 2% less and more volume, with the shape and atoms relaxed", "program": "The DFT code, with our own scripts for the modes and their slopes", "known_error": "In our tests on 14 insulators without moments, half of 62 measured slopes, all under 10 cm⁻¹ per GPa, were met within 0.4, and nine in ten within 1.1."}, "notes": ["A Grüneisen parameter is −d ln ν/d ln V, and a slope is that times the frequency over the bulk modulus, both at zero pressure and 0 K.", "In our tests, two codes' Grüneisen parameters differed by up to 0.15 for lines above 170 cm⁻¹, and mostly by up to 0.4 for those from 90 to 150, and none under 90 was compared. For a line near 90 cm⁻¹ that pressure softens fast, they were −5.9 and −4.4.", "Polar modes are taken at their transverse frequencies.", "Wavevectors q are in the reciprocal axes of the conventional cell.", "The remaining notes are on the crystal's structure and ground state.", "The gap in r²SCAN is typically 20 to 30% too narrow, by our tests."], "caution": "Some of these results are doubtful; see the notes after them.", "values": {"highest_mode_slope_cm-1_per_GPa": 5.4, "highest_mode_gruneisen_parameter": 0.59, "least_gruneisen_parameter_of_modes_from_50_cm-1": -0.13, "modes": [{"frequency_cm-1": 57, "symmetry": "B3u", "allowed_in": "infrared", "gruneisen_parameter": 4.3, "slope_cm-1_per_GPa": 2.4, "kinetic_energy_and_motion": "N 63%, Sr 26%"}, {"frequency_cm-1": 72, "symmetry": "Au", "allowed_in": "neither Raman nor infrared", "gruneisen_parameter": 5.8, "slope_cm-1_per_GPa": 4.1, "kinetic_energy_and_motion": "Sr 91%"}, {"frequency_cm-1": 86, "symmetry": "B1g", "allowed_in": "Raman", "gruneisen_parameter": 4.4, "slope_cm-1_per_GPa": 3.7, "kinetic_energy_and_motion": "Sr 92%"}, {"frequency_cm-1": 89, "symmetry": "B2g", "allowed_in": "Raman", "gruneisen_parameter": 3.5, "slope_cm-1_per_GPa": 3.0, "kinetic_energy_and_motion": "Sr 89%"}, {"frequency_cm-1": 104, "symmetry": "B3g", "allowed_in": "Raman", "gruneisen_parameter": 0.6, "slope_cm-1_per_GPa": 0.6, "kinetic_energy_and_motion": "Sr 69%"}, {"frequency_cm-1": 119, "symmetry": "B2u", "allowed_in": "infrared", "gruneisen_parameter": 1.4, "slope_cm-1_per_GPa": 1.6, "kinetic_energy_and_motion": "Sr 87%"}, {"frequency_cm-1": 125, "symmetry": "B3g", "allowed_in": "Raman", "gruneisen_parameter": 1.0, "slope_cm-1_per_GPa": 1.2, "kinetic_energy_and_motion": "Sr 43%, Zn 39%"}, {"frequency_cm-1": 130, "symmetry": "Ag", "allowed_in": "Raman", "gruneisen_parameter": 1.2, "slope_cm-1_per_GPa": 1.6, "kinetic_energy_and_motion": "Sr 74%, Mo 20%"}, {"frequency_cm-1": 144, "symmetry": "Ag", "allowed_in": "Raman", "gruneisen_parameter": 0.4, "slope_cm-1_per_GPa": 0.6, "kinetic_energy_and_motion": "Zn 63%, Sr 20%"}, {"frequency_cm-1": 148, "symmetry": "B2g", "allowed_in": "Raman", "gruneisen_parameter": 1.8, "slope_cm-1_per_GPa": 2.6, "kinetic_energy_and_motion": "Zn 52%, Mo 26%, N 21%"}, {"frequency_cm-1": 148, "symmetry": "B2u", "allowed_in": "infrared", "gruneisen_parameter": 1.7, "slope_cm-1_per_GPa": 2.5, "kinetic_energy_and_motion": "Sr 58%, Zn 33%"}, {"frequency_cm-1": 153, "symmetry": "B3g", "allowed_in": "Raman", "gruneisen_parameter": 2.3, "slope_cm-1_per_GPa": 3.4, "kinetic_energy_and_motion": "Sr 85%"}, {"frequency_cm-1": 175, "symmetry": "B1u", "allowed_in": "infrared", "gruneisen_parameter": 1.26, "slope_cm-1_per_GPa": 2.2, "kinetic_energy_and_motion": "Sr 65%, Zn 35%"}, {"frequency_cm-1": 176, "symmetry": "B3u", "allowed_in": "infrared", "gruneisen_parameter": 3.77, "slope_cm-1_per_GPa": 6.5, "kinetic_energy_and_motion": "N 55%, Sr 27%"}, {"frequency_cm-1": 182, "symmetry": "Ag", "allowed_in": "Raman", "gruneisen_parameter": 1.1, "slope_cm-1_per_GPa": 2.0, "kinetic_energy_and_motion": "Sr 80%, Zn 18%"}, {"frequency_cm-1": 187, "symmetry": "B1u", "allowed_in": "infrared", "gruneisen_parameter": 1.22, "slope_cm-1_per_GPa": 2.2, "kinetic_energy_and_motion": "Sr 67%, Zn 28%"}, {"frequency_cm-1": 200, "symmetry": "B2g", "allowed_in": "Raman", "gruneisen_parameter": 1.48, "slope_cm-1_per_GPa": 2.9, "kinetic_energy_and_motion": "Zn 38%, N 31%, Mo 27%"}, {"frequency_cm-1": 202, "symmetry": "Au", "allowed_in": "neither Raman nor infrared", "gruneisen_parameter": -0.01, "slope_cm-1_per_GPa": 0.0, "kinetic_energy_and_motion": "N 91%"}, {"frequency_cm-1": 203, "symmetry": "B3u", "allowed_in": "infrared", "gruneisen_parameter": 0.84, "slope_cm-1_per_GPa": 1.7, "kinetic_energy_and_motion": "Zn 66%, N 19%"}, {"frequency_cm-1": 204, "symmetry": "B3g", "allowed_in": "Raman", "gruneisen_parameter": 2.08, "slope_cm-1_per_GPa": 4.2, "kinetic_energy_and_motion": "Mo 53%, Zn 23%, N 21%"}, {"frequency_cm-1": 205, "symmetry": "B2u", "allowed_in": "infrared", "gruneisen_parameter": 2.77, "slope_cm-1_per_GPa": 5.6, "kinetic_energy_and_motion": "Zn 40%, Mo 33%, N 20%"}, {"frequency_cm-1": 230, "symmetry": "B1u", "allowed_in": "infrared", "gruneisen_parameter": 1.42, "slope_cm-1_per_GPa": 3.2, "kinetic_energy_and_motion": "Mo 44%, Sr 23%, Zn 20%"}, {"frequency_cm-1": 239, "symmetry": "Ag", "allowed_in": "Raman", "gruneisen_parameter": 1.69, "slope_cm-1_per_GPa": 4.0, "kinetic_energy_and_motion": "Mo 42%, Sr 26%, N 17%"}, {"frequency_cm-1": 245, "symmetry": "B2g", "allowed_in": "Raman", "gruneisen_parameter": 1.61, "slope_cm-1_per_GPa": 3.9, "kinetic_energy_and_motion": "N 88%"}, {"frequency_cm-1": 246, "symmetry": "B1g", "allowed_in": "Raman", "gruneisen_parameter": 0.83, "slope_cm-1_per_GPa": 2.0, "kinetic_energy_and_motion": "N 92%"}, {"frequency_cm-1": 330, "symmetry": "Au", "allowed_in": "neither Raman nor infrared", "gruneisen_parameter": 0.46, "slope_cm-1_per_GPa": 1.5, "kinetic_energy_and_motion": "N 100%"}, {"frequency_cm-1": 336, "symmetry": "B3g", "allowed_in": "Raman", "gruneisen_parameter": 2.51, "slope_cm-1_per_GPa": 8.3, "kinetic_energy_and_motion": "N 89%"}, {"frequency_cm-1": 339, "symmetry": "B3u", "allowed_in": "infrared", "gruneisen_parameter": -0.13, "slope_cm-1_per_GPa": -0.4, "kinetic_energy_and_motion": "N 61%, Mo 37%"}, {"frequency_cm-1": 341, "symmetry": "B2u", "allowed_in": "infrared", "gruneisen_parameter": 1.54, "slope_cm-1_per_GPa": 5.2, "kinetic_energy_and_motion": "N 88%"}, {"frequency_cm-1": 361, "symmetry": "B2g", "allowed_in": "Raman", "gruneisen_parameter": -0.01, "slope_cm-1_per_GPa": -0.1, "kinetic_energy_and_motion": "N 70%, Mo 23%"}, {"frequency_cm-1": 390, "symmetry": "B1g", "allowed_in": "Raman", "gruneisen_parameter": 0.46, "slope_cm-1_per_GPa": 1.8, "kinetic_energy_and_motion": "N 100%"}, {"frequency_cm-1": 412, "symmetry": "B2u", "allowed_in": "infrared", "gruneisen_parameter": 1.57, "slope_cm-1_per_GPa": 6.4, "kinetic_energy_and_motion": "N 91%"}, {"frequency_cm-1": 418, "symmetry": "Ag", "allowed_in": "Raman", "gruneisen_parameter": 1.41, "slope_cm-1_per_GPa": 5.8, "kinetic_energy_and_motion": "N 94%"}, {"frequency_cm-1": 445, "symmetry": "B1u", "allowed_in": "infrared", "gruneisen_parameter": 1.15, "slope_cm-1_per_GPa": 5.0, "kinetic_energy_and_motion": "N 83%, Mo 16%"}, {"frequency_cm-1": 455, "symmetry": "B3g", "allowed_in": "Raman", "gruneisen_parameter": 1.08, "slope_cm-1_per_GPa": 4.8, "kinetic_energy_and_motion": "N 96%"}, {"frequency_cm-1": 458, "symmetry": "Ag", "allowed_in": "Raman", "gruneisen_parameter": 1.41, "slope_cm-1_per_GPa": 6.3, "kinetic_energy_and_motion": "N 94%"}, {"frequency_cm-1": 478, "symmetry": "B1u", "allowed_in": "infrared", "gruneisen_parameter": 1.35, "slope_cm-1_per_GPa": 6.3, "kinetic_energy_and_motion": "N 100%"}, {"frequency_cm-1": 662, "symmetry": "B2u", "allowed_in": "infrared", "gruneisen_parameter": 1.08, "slope_cm-1_per_GPa": 7.0, "kinetic_energy_and_motion": "N 79%, Mo 21%; stretches Mo–N"}, {"frequency_cm-1": 708, "symmetry": "B3g", "allowed_in": "Raman", "gruneisen_parameter": 0.95, "slope_cm-1_per_GPa": 6.6, "kinetic_energy_and_motion": "N 80%, Mo 20%; stretches Mo–N"}, {"frequency_cm-1": 747, "symmetry": "Ag", "allowed_in": "Raman", "gruneisen_parameter": 0.87, "slope_cm-1_per_GPa": 6.4, "kinetic_energy_and_motion": "N 87%; stretches Mo–N"}, {"frequency_cm-1": 753, "symmetry": "B2g", "allowed_in": "Raman", "gruneisen_parameter": 0.78, "slope_cm-1_per_GPa": 5.8, "kinetic_energy_and_motion": "N 87%; stretches Mo–N"}, {"frequency_cm-1": 770, "symmetry": "B3u", "allowed_in": "infrared", "gruneisen_parameter": 0.75, "slope_cm-1_per_GPa": 5.7, "kinetic_energy_and_motion": "N 87%; stretches Mo–N"}, {"frequency_cm-1": 785, "symmetry": "B1u", "allowed_in": "infrared", "gruneisen_parameter": 0.83, "slope_cm-1_per_GPa": 6.4, "kinetic_energy_and_motion": "N 91%; stretches Mo–N"}, {"frequency_cm-1": 916, "symmetry": "Ag", "allowed_in": "Raman", "gruneisen_parameter": 0.62, "slope_cm-1_per_GPa": 5.6, "kinetic_energy_and_motion": "N 98%; stretches Mo–N"}, {"frequency_cm-1": 924, "symmetry": "B1u", "allowed_in": "infrared", "gruneisen_parameter": 0.59, "slope_cm-1_per_GPa": 5.4, "kinetic_energy_and_motion": "N 97%; stretches Mo–N"}], "bulk_modulus_GPa": 102, "percent_change_of_axes_for_1_percent_of_volume": {"a": 0.37, "b": 0.35, "c": 0.28}}, "structure": {"origin_choice": 2, "cell": {"a": 5.843, "b": 6.991, "c": 6.164}, "sites": [["Sr", "4e", 0.25, 0.0002, 0.2409], ["Zn", "2a", 0.25, 0.25, 0.7851], ["Mo", "2b", 0.25, 0.75, 0.8017], ["N", "4e", 0.25, 0.5183, 0.6475], ["N", "4f", 0.5026, 0.25, 0.0133]], "relaxed_in": "r²SCAN", "starting_structure": "a calculated one from the Alexandria database"}, "ground_state": {"method": "r²SCAN", "program": "dft", "energy_above_hull_meV_per_atom": 21, "magnetic_order": "none"}, "notes_on_the_results": {"notes": ["Its harmonic spectrum, by frozen waves, has a mode of 42i cm⁻¹ at q = (0, 0, 1/2), so the crystal may distort at 0 K, and all of this is for the undistorted structure."]}, "run_times": {"this_property": ["r²SCAN relaxation in a fixed cell, 6 runs (16 atoms, 160 k-points): from 11 s (2 steps) to 28 s (5 steps) on 16 vCPUs, summing to 1.7 min.", "r²SCAN DFPT Γ-point phonons with their ground state, 3 runs (16 atoms, 72 k-points): 43 to 45 s each on 16 vCPUs (Intel Xeon), summing to 2.2 min.", "Together these used 62 vCPU-minutes."]}}